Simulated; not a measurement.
{"formula": "CrFe3B2", "space_group": "Fmm2", "property": "magnetic moments under pressure", "method": {"name": "r²SCAN, from cells of slightly less and more volume with the shape and atoms relaxed, at 0 K", "program": "dft", "known_error": "In our tests of r²SCAN on three strongly magnetic metals, the net moment's fall with pressure was within 12% of the measured one in two of them, but three times too small in YFe₂, and in 29 crystals whose d ln m/d ln V was 1 or more, another meta-GGA found no magnetic order in half, and typically differed by a factor of two in the rest."}, "notes": ["The remaining notes are on the crystal's structure and ground state.", "r²SCAN puts the magnetic metals Cr, Fe and Co too low in energy beside many of their compounds, so one that has been made can seem unstable, most of all where that element is among its competing phases.", "r²SCAN can give a metal moments that are too large, or that the real one lacks, and can choose the wrong order."], "caution": "Some of these results are doubtful; see the notes after them.", "values": {"log_moment_slope_with_log_volume": 1.41, "hydrostatic_bulk_modulus_GPa": 229}, "structure": {"cell": {"a": 4.225, "b": 7.243, "c": 7.203}, "sites": [["Cr", "4a", 0, 0, 0], ["Fe", "4a", 0, 0, 0.3356], ["Fe", "8c", 0, 0.1675, 0.6688], ["B", "8b", 0.25, 0.25, 0.42]], "relaxed_in": "r²SCAN", "starting_structure": "a calculated one from the Materials Project"}, "ground_state": {"method": "r²SCAN", "program": "dft", "energy_above_hull_meV_per_atom": 95, "magnetic_order": "ferromagnetic"}, "notes_on_the_results": {"notes": ["With 2% less and more volume (steps of 0.02 in ln V), and the shape and atoms relaxed, in the same magnetic order, the pressure changes by +4.71 and −4.46 GPa, which is a bulk modulus of 229 GPa. Each 1% of volume changes a by 0.32%, b by 0.34% and c by 0.35%.", "The integral of the spin density's size, which is 1.42 μB per atom, changes by −3.17% when squeezed and by +2.46% when stretched, so d ln m/d ln V is 1.41. The net moment changes by −0.235 and +0.164 μB per formula unit.", "Its elastic constants didn't settle whether the structure is mechanically stable, and these results are for it with its symmetry kept."]}, "run_times": {"this_property": ["r²SCAN relaxation in a fixed cell, 6 runs (6 atoms, 12×12×12 k-mesh, spin-polarised): from 19 s (1 step) to 39 s (4 steps) on 16 vCPUs (AMD EPYC), summing to 2.8 min."]}}